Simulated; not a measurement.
{"formula": "Ca3In2O6", "space_group": "Pmc2_1", "property": "relaxed structure and formation energy", "method": {"name": "r²SCAN", "program": "dft", "known_error": "On oxides and halides in our tests, it missed measured formation enthalpies by 0.07 eV per atom and volumes by 1% on average. Its competing phases and elements may have used one too. Put on one zero, their energies agreed within 0.13 meV per atom in nine of ten, but about one magnetic run in fifty ended in another state."}, "notes": ["A learned potential took the relaxation's first steps, and DFT finished it. No distortion of lower symmetry was looked for, except any that an order of spins or orbitals brings, so the crystal may be unstable against one.", "The hull is built from a list of measured and predicted phases of these elements, in the same method. Most of those were relaxed by a learned potential and then loosely by DFT, which in a few left the potential's cell as it was.", "A label such as Ca1 counts that element's sites, in the structure's order.", "The formation energy is relative to fcc Ca, tetragonal In and O₂ molecules.", "Our list of phases has no other structure of this formula, so none was compared.", "The relaxed crystal is itself among the listed phases, one from the Materials Project.", "The gap in r²SCAN is typically 20 to 30% too narrow, by our tests."], "values": {"formation_energy_eV_per_atom": -2.581, "energy_above_hull_meV_per_atom": 30, "cohesive_energy_eV_per_atom": 5.14, "band_gap_eV": 2.83, "gap_is_direct": true, "least_direct_gap_eV": 2.83, "density_g_per_cm3": 5.08, "volume_Å3_per_atom": 13.26, "magnetic_order": "none", "dimensions_of_bonding": 3, "is_polar": true, "nearest_neighbours_Å": {"In–O": 2.08, "Ca–O": 2.25}, "neighbours": {"Ca1, Ca4 and Ca5": "6 O at 2.25 to 2.65 Å [CaO₆ octahedron, uneven bonds, angles 79 to 106°]", "Ca2": "7 O (6 at 2.36 to 2.48 and 1 at 3.03 Å) [2 more O at 3.61 to 3.62 Å]", "Ca3": "7 O at 2.39 to 2.56 Å", "Ca6": "6 O (1 at 2.28, 3 at 2.33 and 2 at 2.37 Å) [CaO₆ octahedron, angles 83 to 96°]", "In1 and In2": "6 O at 2.08 to 2.46 Å [InO₆ octahedron, uneven bonds, angles 81 to 100°]", "In3": "6 O (5 at 2.10 to 2.22 and 1 at 2.92 Å) [InO₅ square pyramid]", "In4": "6 O at 2.11 to 2.27 Å [InO₆ octahedron, angles 86 to 94°]", "O1": "3 In (2 at 2.27 and 1 at 2.46 Å) and 3 Ca (2 at 2.44 and 1 at 2.59 Å)", "O2": "1 In at 2.08 Å and 3 Ca (1 at 2.25 and 2 at 2.26 Å)", "O3": "2 In at 2.21 Å and 4 Ca (2 at 2.37, 1 at 2.56 and 1 at 3.03 Å)", "O4": "2 In at 2.10 and 2.18 Å and 2 Ca at 2.25 Å", "O5": "2 In at 2.24 and 2.92 Å and 4 Ca (2 at 2.33 and 2 at 2.37 Å)", "O6": "1 In at 2.11 Å and 4 Ca (2 at 2.31 and 2 at 2.36 Å)", "O7, O10, O11 and O12": "2 In at 2.18 to 2.22 Å and 3 Ca at 2.28 to 2.54 Å", "O8": "3 In (1 at 2.18 and 2 at 2.24 Å) and 2 Ca at 2.43 Å", "O9": "2 In at 2.25 Å and 4 Ca (2 at 2.37, 1 at 2.51 and 1 at 2.65 Å)"}, "shortest_distances_of_other_pairs_Å": {"Ca–Ca": 3.16, "Ca–In": 3.18, "In–In": 3.22}, "lowest_mixture_of_other_formulas": [{"formula": "CaIn2O4", "space_group": "Pnma", "share_of_atoms": 0.636, "formation_energy_eV_per_atom": -2.264, "structure_is_by_analogy": true}, {"formula": "CaO", "space_group": "Fm-3m", "share_of_atoms": 0.364, "formation_energy_eV_per_atom": -3.219, "structure_is_from": "the Materials Project"}], "energy_above_that_mixture_meV_per_atom": 30}, "structure": {"cell": {"a": 3.22, "b": 10.916, "c": 16.593}, "sites": [["Ca", "2a", 0, 0.1092, 0.0013], ["Ca", "2a", 0, 0.1312, 0.3954], ["Ca", "2a", 0, 0.3714, 0.6928], ["Ca", "2b", 0.5, 0.1533, 0.1881], ["Ca", "2b", 0.5, 0.3405, 0.903], ["Ca", "2b", 0.5, 0.3868, 0.5], ["In", "2a", 0, 0.0972, 0.7735], ["In", "2a", 0, 0.3824, 0.088], ["In", "2a", 0, 0.4002, 0.3122], ["In", "2b", 0.5, 0.1261, 0.5937], ["O", "2a", 0, 0.0018, 0.1404], ["O", "2a", 0, 0.1995, 0.8792], ["O", "2a", 0, 0.2543, 0.5589], ["O", "2a", 0, 0.2952, 0.2063], ["O", "2a", 0, 0.4684, 0.9656], ["O", "2b", 0.5, 0.0396, 0.4799], ["O", "2b", 0.5, 0.033, 0.3018], ["O", "2b", 0.5, 0.2075, 0.7137], ["O", "2b", 0.5, 0.25, 0.0509], ["O", "2b", 0.5, 0.2954, 0.3728], ["O", "2b", 0.5, 0.4691, 0.7919], ["O", "2b", 0.5, 0.4896, 0.6198]], "relaxed_in": "r²SCAN", "before_relaxation": {"source": "a calculated one from the Materials Project", "space_group": "Pmc2_1", "cell": {"a": 3.262, "b": 11.05, "c": 16.758}, "sites": [["Ca", "2a", 0, 0.1148, 0], ["Ca", "2a", 0, 0.1317, 0.3984], ["Ca", "2a", 0, 0.3682, 0.6952], ["Ca", "2b", 0.5, 0.1577, 0.1897], ["Ca", "2b", 0.5, 0.3449, 0.9045], ["Ca", "2b", 0.5, 0.3817, 0.5009], ["In", "2a", 0, 0.0957, 0.7739], ["In", "2a", 0, 0.3875, 0.0889], ["In", "2a", 0, 0.4019, 0.3144], ["In", "2b", 0.5, 0.1191, 0.5925], ["O", "2a", 0, 0.0081, 0.1396], ["O", "2a", 0, 0.2055, 0.8777], ["O", "2a", 0, 0.2459, 0.5538], ["O", "2a", 0, 0.2984, 0.2069], ["O", "2a", 0, 0.4748, 0.9647], ["O", "2b", 0.5, 0.0317, 0.4779], ["O", "2b", 0.5, 0.0343, 0.3018], ["O", "2b", 0.5, 0.2052, 0.7119], ["O", "2b", 0.5, 0.2561, 0.0501], ["O", "2b", 0.5, 0.2943, 0.3734], ["O", "2b", 0.5, 0.4667, 0.7923], ["O", "2b", 0.5, 0.4827, 0.6206]]}}, "notes_on_the_results": {"notes": ["Through its 6 to 7 O, each Ca shares faces with 0 to 2 Ca, edges with 2 to 7 Ca and 3 to 5 In, and corners with 2 to 5 Ca and 2 to 6 In. Through its 6 O, each In shares edges with 4 to 8 Ca and 2 to 4 In, and corners with 4 to 8 Ca and 0 to 2 In (In–O–In 121 to 175°).", "No moments survive from a start with parallel spins.", "The band gap is direct, at Γ. The valence bands are as high at the zone-boundary point k = (0, 0.5, 0), to within 0.01 eV. Here k is in the reciprocal axes of the conventional cell."]}, "run_times": {"relaxation_and_ground_state": ["The learned potential PET-MAD, first guess at the structure, which DFT may not use (44 atoms): 25 s on 4 vCPUs (AMD EPYC).", "r²SCAN single point, 2 runs (44 atoms): 28 s (72 k-points) and 37 s (20 k-points, spin-polarised) on 16 vCPUs.", "r²SCAN relaxation (44 atoms, 20 k-points, 4 steps): 23 s on 16 vCPUs (AMD EPYC).", "r²SCAN single point with band energies, 2 runs (44 atoms, 20 k-points): 30 s (bands at 15 k-points) and 35 s (bands at 43 k-points) on 16 vCPUs (AMD EPYC).", "Together these used 42 vCPU-minutes."]}}